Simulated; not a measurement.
{"formula": "C4H10CaN8O6", "space_group": "P-1", "property": "spin–orbit splittings at the band edges", "method": {"name": "r²SCAN with spin–orbit coupling", "program": "dft", "known_error": "In our tests on 11 semiconductors with no atom heavier than tellurium, r²SCAN's split-off energies were typically 5% under the measured ones (in Carrier and Wei, arXiv:cond-mat/0403409), while its gaps are usually too narrow, and its spin splittings have had only one test against measurement (Sakano et al., arXiv:1205.3005)."}, "notes": ["The bands, and so the gap, were made self-consistent with spin–orbit coupling, with no atom moved.", "The crystal has an inversion, which with time reversal keeps every level twofold, so no band's spins are split.", "Coordinates of k are in the reciprocal axes of the conventional cell.", "The remaining notes are on the crystal's structure and ground state.", "The gap in r²SCAN+rVV10 is typically 20 to 30% too narrow, by our tests."], "structure": {"cell": {"a": 7.362, "b": 7.496, "c": 10.964, "alpha": 76.17, "beta": 88.31, "gamma": 62.94}, "sites": [["Ca", "2i", 0.2003, 0.2352, 0.4563], ["C", "2i", 0.0126, 0.6848, 0.0583], ["C", "2i", 0.1128, 0.261, 0.7578], ["C", "2i", 0.4119, 0.3981, 0.9189], ["C", "2i", 0.4233, 0.6656, 0.2517], ["O", "2i", 0.0035, 0.1214, 0.3504], ["O", "2i", 0.165, 0.5554, 0.5082], ["O", "2i", 0.223, 0.1681, 0.6816], ["O", "2i", 0.2924, 0.7569, 0.3205], ["O", "2i", 0.3807, 0.1319, 0.2775], ["O", "2i", 0.4273, 0.8445, 0.5144], ["N", "2i", 0.0437, 0.5479, 0.262], ["N", "2i", 0.1185, 0.5194, 0.1471], ["N", "2i", 0.1359, 0.1708, 0.8892], ["N", "2i", 0.269, 0.9346, 0.0614], ["N", "2i", 0.288, 0.9805, 0.9457], ["N", "2i", 0.3126, 0.5562, 0.8242], ["N", "2i", 0.4129, 0.5198, 0.7166], ["N", "2i", 0.4207, 0.7477, 0.1222], ["H", "2i", 0.0335, 0.7077, 0.959], ["H", "2i", 0.0896, 0.7784, 0.7227], ["H", "2i", 0.0995, 0.0061, 0.3178], ["H", "2i", 0.2088, 0.6274, 0.4352], ["H", "2i", 0.2478, 0.5428, 0.5816], ["H", "2i", 0.3221, 0.2529, 0.2057], ["H", "2i", 0.3719, 0.3803, 0.0149], ["H", "2i", 0.4054, 0.7543, 0.588], ["H", "2i", 0.3912, 0.8084, 0.4415], ["H", "2i", 0.4734, 0.9496, 0.7286]], "relaxed_in": "r²SCAN+rVV10", "starting_structure": "a measured one from the Crystallography Open Database"}, "values": {"r²SCAN_gap_without_the_coupling_eV": 1.97, "r²SCAN_gap_with_the_coupling_eV": 1.97, "valence_top_at": "near k = (0, 0.5, 0.33)", "conduction_bottom_at": "near k = (0.62, 0.4, 0.23)", "valence_spin_splitting_meV": 0, "valence_spin_splitting_coefficient_α_eV_Å": 0, "conduction_spin_splitting_meV": 0, "conduction_spin_splitting_coefficient_α_eV_Å": 0}, "ground_state": {"method": "r²SCAN+rVV10", "program": "dft", "energy_above_hull_meV_per_atom": 247, "magnetic_order": "none"}, "notes_on_the_results": {"notes": ["Without the coupling, neither edge is a threefold level that lies clear of the other bands, so no split-off energy is given."]}, "run_times": {"this_property": ["r²SCAN single point, 2 runs (58 atoms): 11 s (18 k-points) and 19 s (75 k-points) on 16 vCPUs (AMD EPYC).", "r²SCAN single point with band energies, 2 runs (58 atoms, 18 k-points): 13 s (bands at 31 k-points) and 56 s (bands at 88 k-points) on 16 vCPUs (AMD EPYC).", "r²SCAN+SOC single point with band energies (58 atoms, 18 k-points, with a search for the band edges over many further k-points): 88 s on 16 vCPUs (AMD EPYC).", "Together these used 50 vCPU-minutes."]}}